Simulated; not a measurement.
{"formula": "AlVW2O8", "space_group": "P2/c", "property": "surface energy and band edges", "of": {"face": "(0 0 1)", "terminations": ["half a plane of AlV, with 2 O at 1.02 Å beneath it as cut", "half a plane of AlV, with 2 O at 1.02 Å beneath it as cut"]}, "method": {"name": "r²SCAN+U (U = 1 eV on V and 3 eV on W) on a slab", "program": "dft"}, "notes": ["The cut leaves half of one plane on each side, and a face that ends in a whole plane can have very different values.", "The cut breaks 10.9 Al–O (1.88 to 1.98 Å) and 10.9 V–O (1.98 to 2.07 Å) bonds per nm², for the two new faces together.", "The slab's two sides end in the same planes, but their atoms may lie differently, so its energy and stress are their means, and any pair of numbers has one for each.", "In the slab, the orbitals that have a U started from the crystal's own filling. The free atoms were slightly shaken. The outer ions' other fillings weren't searched, and one may lie lower.", "The slab is bare and stoichiometric. A learned potential (PET-OMat) chose its cut and starting positions, from which r²SCAN+U relaxed it.", "The values leave out spin–orbit coupling.", "The remaining notes are on the crystal's structure and ground state.", "The gap in r²SCAN+U may be too narrow, but a U on Mo or W can also open a gap in a crystal that is really a metal.", "The magnetic orders were compared without spin–orbit coupling, which is strong on W, and can change which is lowest.", "r²SCAN+U can choose the wrong magnetic order, or give one to a crystal that really has none."], "caution": "Some of these results are doubtful; see the notes after them.", "structure": {"cell": {"a": 5.037, "b": 5.452, "c": 10.363, "beta": 118.65}, "sites": [["Al", "2e", 0, 0.1558, 0.25], ["V", "2f", 0.5, 0.8564, 0.25], ["W", "4g", 0.2582, 0.3354, 0.002], ["O", "4g", 0.2007, 0.3754, 0.6066], ["O", "4g", 0.2121, 0.1268, 0.1416], ["O", "4g", 0.2627, 0.12, 0.866], ["O", "4g", 0.297, 0.3752, 0.3792]], "relaxed_in": "r²SCAN+U (U = 1 eV on V and 3 eV on W)", "starting_structure": "a calculated one from the Materials Project", "slab": {"atoms": 96, "thickness_A": 18.2, "surface_cell": {"a": 5.04, "b": 10.9, "gamma": 90.0}}}, "values": {"mean_surface_energy_J_per_m2": null, "ionisation_energy_eV": null, "electron_affinity_eV": null}, "ground_state": {"method": "r²SCAN+U", "program": "dft", "energy_above_hull_meV_per_atom": 38, "magnetic_order": "antiferromagnetic"}, "notes_on_the_results": {"notes": ["Those differ slightly, which adds to the error of any difference between the runs, and can by itself fail a check.", "The slab, or the cell that it's set against, may not have kept the crystal's state of spins and orbitals, since the slab has under a quarter of that cell's gap. So its figures are unreliable, and none is given as a value.", "The remaining notes are on the crystal's structure and ground state.", "A U works against bonds between atoms of Mo or W, and favours moments in their place. In this crystal, atoms of Mo or W have moments, and their polyhedra share edges or faces. Not all such neighbours really bond. But if these do, their moments, their couplings and the gap may be false, and a form with shorter bonds may be more stable. An oxide may also seem much more stable than it is: of 36 with such moments, the U lowered the energy above the hull in 28, and by over 100 meV per atom in 11."], "on_the_method": {"known_error": "None applies, since it gives no value."}}, "run_times": {"this_property": ["The learned potential PET-OMat, first guess at the structure, which DFT may not use (48 atoms): 13 s on 4 vCPUs (AMD EPYC).", "The learned potential PET-OMat, screening and relaxations of candidate slabs, 4 runs: from 2.0 min (at most 96 atoms, 1 face) to 14 min (at most 200 atoms, 10 faces) on 16 vCPUs, summing to 24 min.", "r²SCAN+U relaxation in a fixed cell, 3 runs (4 k-points, spin-polarised, cell with vacuum): from 19 min (192 atoms, 11 steps) to 29 min (192 atoms, 20 steps) on 32 vCPUs (Intel Xeon), summing to 73 min.", "r²SCAN+U relaxation in a fixed cell, 8 runs (spin-polarised): from 1.8 min (48 atoms, 24 k-points, 6 steps) to 22 min (96 atoms, 8 k-points, cell with vacuum, 12 steps) on 16 vCPUs (Intel Xeon), summing to 54 min.", "r²SCAN+U single point, 14 runs (spin-polarised): from 14 s (48 atoms, 36 k-points) to 20 min (288 atoms, 6 k-points, cell with vacuum) on 16 vCPUs (Intel Xeon), summing to 68 min.", "r²SCAN+U single point with band energies (288 atoms, 6 k-points, bands at 14 k-points, spin-polarised, cell with vacuum): 31 min on 32 vCPUs (Intel Xeon).", "r²SCAN+U single point with band energies, 2 runs (spin-polarised): 13 s (48 atoms, 16 k-points, bands at 1 k-point) and 7.1 min (96 atoms, 24 k-points, bands at 22 k-points, cell with vacuum) on 16 vCPUs (Intel Xeon).", "HSE06 single point, 2 runs (48 atoms, 16 k-points, spin-polarised): 2.2 to 3.5 min each on 16 vCPUs (Intel Xeon).", "PBEsol+U single point, 2 runs (48 atoms, 6 k-points, spin-polarised): 15 to 22 s each on 4 vCPUs (AMD EPYC).", "PBEsol+U search for the lowest filling of the orbitals (48 atoms, 6 k-points, spin-polarised, light settings): 4.9 min on 4 vCPUs (AMD EPYC).", "HSE06 single point, out of memory (192 atoms, 4 k-points, spin-polarised, cell with vacuum): 2.8 min on 16 vCPUs (Intel Xeon).", "HSE06 single point (48 atoms, 8 k-points, spin-polarised, cell with vacuum): 94 min on 16 vCPUs (Intel Xeon).", "Together these used 124 vCPU-hours.", "These runs were for 4 cuts of its faces together."]}}